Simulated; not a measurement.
{"material": "amorphous SiO₂/largely crystalline HfO₂ with an oxide layer of 75% Nd and 25% Sr", "family": "dipole layers between amorphous silica and largely crystalline hafnia", "design": {"dopant": "Nd", "codopant": "Sr", "share": 25}, "added_cations_1e14_per_cm2": {"Nd": 5.44, "Sr": 1.81}, "method": "Learned potentials made this structure. NEP89 quenched the two films, and PET-MAD relaxed them, and then, with every mass set to 25 u, melted the middle of the stack at 5000 K, held it at 3200 K for 4.5 ps, cooled it to 1400 K in 9 ps and then to 100 K, and relaxed it. r²SCAN in our DFT code at 500 eV (PAW, Γ point, dipole correction) then relaxed it for up to 12 steps, towards 0.12 eV/Å. Atoms tagged 0 stayed where the potentials put them, and those tagged 2 moved as one body. The undoped stacks' and crystalline oxides' values were calculated beforehand in our DFT code, with the same PAW files. A threshold shift is the vacuum step of a blank, which is the same stack with a layer of HfO₂, less this stack's. The learned potential is poor for open 4f shells, so it melted La in place of Nd, and only the DFT relaxation tells the two apart. There Nd is trivalent, with its 4f electrons held in the core, so their levels are left out of the gap.", "check_against_measurements": "This method missed its check: for six elements, differences between mean shifts were 0.32 V off, where 0.25 was allowed and predicting no change gives 0.44. That supports a large change's direction, and not its size. The other quantities are unchecked. No measured shift was compared for Nd. Measured with Sr alone, in other stacks: the most negative of five caps of unknown dose (Kirsch et al., Applied Physics Letters, 2008), whose shifts were 0.25 to 0.6 V in size (Sivasubramani et al., VLSI Symposium 2007).", "limits": "There is no silicon channel, gate metal or fixed charge, and the layer was put at the interface by hand. The potentials have no explicit long-range electrostatics. PET-MAD's energies favour large dipoles more than r²SCAN's do, so it probably exaggerates differences between layers. The slab's free faces can set its gap. The melt's height is fixed by an assumed volume for each oxide, which the added thickness mostly repeats.", "note": "This is one small glass. Its step scatters from glass to glass by 0.6 to 1.2 V, depending on the layer, so only the mean of many is a prediction. A state's shares are as our DFT code divides it among the atoms, and another division would give other shares.", "caution": "Some of these results are doubtful; see the notes after them.", "zero_of_the_shifts": "The blank only adds HfO₂ to HfO₂, which should shift nothing, yet its vacuum step lies 0.26 ± 0.05 V from that of the stack with no layer, for an unknown cause. So the zero of these shifts is unsure by about that much, and those from the blank were mostly more negative than the measured ones.", "threshold_shift_of_all_cells_V": {"mean": -0.916, "standard_error": 0.079, "cells": 127, "mean_from_the_stack_with_no_layer": -0.652}, "r2SCAN": {"vacuum_step_hafnia_less_silica_eV": -1.431, "slab_gap_eV": 3.464, "highest_filled_state_shares": {"O": 0.94, "Si": 0.0, "Hf": 0.01, "Sr": 0.0, "Nd": 0.04}, "lowest_empty_state_shares": {"O": 0.47, "Si": 0.0, "Hf": 0.52, "Sr": 0.01, "Nd": 0.0}, "threshold_shift_V": 0.683, "largest_force_left_eV_per_angstrom": 0.113, "dopants": {"Nd": {"effective_coordination_number": 5.36, "oxygen_bond_angstrom": 2.394, "share_of_its_oxygens_on_Si": 0.32, "share_of_its_oxygens_on_Hf": 0.75}, "Sr": {"effective_coordination_number": 4.68, "oxygen_bond_angstrom": 2.494, "share_of_its_oxygens_on_Si": 0.5, "share_of_its_oxygens_on_Hf": 0.62}}, "Si_O_Si_bridges": 43, "oxygens_on_one_Si": 10, "O_O_bonds": 0}, "structure_from_the_learned_potentials": {"cell_angstrom": [10.5, 10.5, 29.0], "elements": "O Si Si O Si Si O O O O O O O O Si Si O Si O O Si O Si O O O O O O O O O Si Si Si Si O Si O O O O O O O O O Si Si Si O O Si O Si Si Si O O Si O Si O O O O O O O O Si O O O O Hf O Hf Hf O O Hf O O Hf O O O O O O O O O Hf O O O O Hf Hf O Hf Hf Hf O O Hf O Hf O O Hf Hf Hf O Hf O Hf Hf O Hf O O O O O O O O O O O O Hf O O Hf O O Hf Hf O O Sr O O O O O Nd O Nd O O Nd Sr O Nd Nd Nd O O", "tags": "0011110101001001111010101000011110000011100111111000010001011110000010012121122121112112222211121212122112222122222112121111111221211112222112121111111111111111111", "positions_angstrom": [[3.792, 8.636, 7.618], [7.759, 6.128, 5.885], [9.517, 1.066, 9.33], [9.017, 5.628, 13.996], [0.162, 8.632, 8.936], [2.254, 9.309, 11.032], [2.529, 9.743, 5.689], [4.026, 4.922, 9.75], [0.84, 8.974, 7.492], [9.703, 7.324, 9.0], [9.82, 1.981, 8.021], [0.315, 0.647, 6.001], [1.21, 8.413, 10.171], [5.934, 2.507, 5.595], [5.158, 8.145, 8.36], [5.001, 9.617, 11.077], [8.15, 3.258, 11.607], [3.216, 1.036, 9.022], [3.898, 5.842, 12.163], [5.305, 6.587, 7.977], [1.33, 0.675, 13.369], [7.894, 6.068, 7.496], [4.631, 4.796, 11.25], [7.062, 10.428, 5.549], [6.371, 3.003, 9.674], [6.581, 5.103, 5.437], [7.075, 1.338, 7.747], [5.059, 8.904, 5.312], [7.426, 7.683, 5.476], [5.215, 8.384, 9.936], [7.123, 7.415, 14.425], [5.784, 0.297, 10.206], [7.325, 4.089, 10.438], [0.003, 4.905, 6.024], [1.467, 10.311, 6.774], [2.9, 5.617, 5.818], [6.392, 8.9, 7.617], [5.436, 4.038, 5.902], [8.156, 2.838, 14.802], [4.393, 3.318, 11.914], [7.965, 1.188, 9.888], [0.161, 3.307, 5.871], [8.515, 2.015, 5.698], [6.259, 5.094, 11.125], [1.351, 10.059, 12.161], [10.012, 1.547, 10.852], [2.887, 2.067, 10.242], [8.424, 1.659, 11.437], [6.155, 1.446, 9.094], [7.073, 1.446, 6.128], [10.377, 5.223, 7.623], [4.625, 1.343, 8.326], [3.629, 8.592, 5.982], [8.518, 4.916, 9.652], [6.535, 8.962, 5.978], [9.963, 1.967, 6.401], [4.356, 5.309, 8.242], [10.332, 1.105, 13.75], [9.2, 5.596, 5.303], [3.476, 2.01, 11.776], [3.105, 10.148, 9.899], [7.569, 5.874, 14.651], [9.804, 9.987, 9.208], [1.372, 5.433, 5.35], [4.016, 4.548, 5.231], [2.956, 5.472, 7.444], [5.168, 4.098, 7.518], [2.117, 0.875, 7.848], [4.622, 9.593, 14.934], [3.246, 7.139, 5.41], [9.157, 5.873, 8.476], [4.348, 0.669, 12.169], [4.316, 7.747, 23.769], [6.889, 4.494, 19.485], [0.819, 0.061, 23.724], [6.024, 10.236, 19.74], [7.907, 9.489, 20.206], [0.818, 3.941, 22.234], [4.319, 9.193, 22.247], [0.646, 1.429, 19.782], [6.07, 5.356, 21.752], [2.758, 5.065, 19.569], [3.992, 7.627, 16.739], [2.516, 7.576, 14.556], [4.318, 3.94, 22.236], [1.722, 4.277, 14.784], [5.97, 9.196, 12.376], [6.07, 0.106, 21.762], [0.818, 5.306, 23.709], [7.816, 0.06, 23.723], [7.82, 5.308, 23.709], [2.568, 5.355, 21.753], [9.327, 10.312, 18.079], [7.144, 1.431, 19.506], [2.409, 0.377, 19.493], [7.816, 2.503, 23.765], [0.298, 2.55, 16.339], [7.816, 7.747, 23.767], [2.054, 6.867, 18.86], [6.067, 6.603, 23.339], [5.797, 0.296, 13.864], [4.316, 2.501, 23.767], [0.818, 9.194, 22.249], [2.605, 9.062, 15.832], [9.167, 0.867, 19.728], [2.569, 2.826, 21.952], [9.568, 8.08, 21.957], [7.818, 9.194, 22.248], [9.567, 0.106, 21.767], [6.476, 6.481, 19.899], [6.067, 8.08, 21.956], [2.567, 0.107, 21.765], [9.567, 6.601, 23.339], [9.566, 1.359, 23.348], [2.568, 6.602, 23.339], [7.272, 2.93, 17.28], [6.37, 3.441, 15.509], [0.818, 2.503, 23.764], [8.386, 4.602, 17.991], [6.067, 1.355, 23.346], [5.208, 2.03, 14.659], [0.72, 3.046, 18.363], [0.975, 9.361, 20.093], [4.117, 9.384, 20.198], [1.068, 4.131, 20.102], [8.139, 6.591, 18.808], [7.362, 10.208, 14.99], [9.567, 2.828, 21.953], [4.322, 0.059, 23.721], [5.92, 8.361, 18.782], [4.319, 5.306, 23.709], [4.854, 3.417, 16.996], [2.366, 4.335, 17.746], [10.265, 5.054, 17.625], [3.735, 7.989, 18.663], [9.569, 5.355, 21.751], [6.066, 2.827, 21.953], [7.817, 3.942, 22.234], [2.568, 8.081, 21.957], [4.272, 3.748, 20.072], [5.647, 2.851, 18.778], [2.568, 1.357, 23.347], [4.559, 6.275, 19.486], [0.818, 7.747, 23.768], [6.372, 8.454, 16.419], [4.649, 1.089, 19.05], [2.185, 1.998, 12.817], [2.766, 9.637, 17.903], [7.734, 0.759, 12.526], [7.561, 5.409, 16.258], [2.882, 2.545, 15.895], [6.22, 5.023, 14.215], [10.275, 8.073, 18.68], [9.251, 2.815, 18.831], [3.581, 8.742, 11.755], [4.582, 7.306, 13.567], [8.404, 8.975, 13.044], [2.047, 0.231, 14.766], [9.062, 1.116, 16.086], [1.544, 6.003, 16.245], [10.207, 3.614, 13.942], [2.284, 1.736, 17.983], [0.826, 8.284, 16.578]]}, "structure_after_r2SCAN": {"cell_angstrom": [10.5, 10.5, 29.0], "elements": "O Si Si O Si Si O O O O O O O O Si Si O Si O O Si O Si O O O O O O O O O Si Si Si Si O Si O O O O O O O O O Si Si Si O O Si O Si Si Si O O Si O Si O O O O O O O O Si O O O O Hf O Hf Hf O O Hf O O Hf O O O O O O O O O Hf O O O O Hf Hf O Hf Hf Hf O O Hf O Hf O O Hf Hf Hf O Hf O Hf Hf O Hf O O O O O O O O O O O O Hf O O Hf O O Hf Hf O O Sr O O O O O Nd O Nd O O Nd Sr O Nd Nd Nd O O", "tags": "0011110101001001111010101000011110000011100111111000010001011110000010012121122121112112222211121212122112222122222112121111111221211112222112121111111111111111111", "positions_angstrom": [[3.792, 8.636, 7.618], [7.759, 6.128, 5.885], [9.582, 1.089, 9.352], [9.583, 5.696, 13.806], [0.218, 8.626, 8.965], [2.352, 9.309, 11.043], [2.529, 9.743, 5.689], [3.991, 4.978, 9.753], [0.84, 8.974, 7.492], [9.737, 7.331, 8.994], [9.82, 1.981, 8.021], [0.315, 0.647, 6.001], [1.282, 8.398, 10.203], [5.934, 2.507, 5.595], [5.158, 8.145, 8.36], [5.12, 9.666, 11.066], [8.109, 3.335, 11.58], [3.214, 1.061, 9.019], [4.031, 6.025, 12.166], [5.305, 6.587, 7.977], [1.564, 0.71, 13.394], [7.894, 6.068, 7.496], [4.645, 4.928, 11.238], [7.062, 10.428, 5.549], [6.37, 3.033, 9.642], [6.581, 5.103, 5.437], [7.075, 1.338, 7.747], [5.059, 8.904, 5.312], [7.426, 7.683, 5.476], [5.258, 8.425, 9.924], [7.781, 7.655, 14.147], [5.835, 0.348, 10.181], [7.312, 4.138, 10.395], [0.003, 4.905, 6.024], [1.467, 10.311, 6.774], [2.9, 5.617, 5.818], [6.392, 8.9, 7.617], [5.436, 4.038, 5.902], [8.578, 3.062, 14.538], [4.394, 3.461, 11.915], [8.036, 1.235, 9.891], [0.161, 3.307, 5.871], [8.515, 2.015, 5.698], [6.266, 5.186, 11.021], [1.461, 10.049, 12.212], [10.092, 1.665, 10.844], [2.945, 2.129, 10.218], [8.502, 1.786, 11.396], [6.145, 1.49, 9.068], [7.073, 1.446, 6.128], [10.377, 5.223, 7.623], [4.625, 1.343, 8.326], [3.629, 8.592, 5.982], [8.541, 4.921, 9.638], [6.535, 8.962, 5.978], [9.963, 1.967, 6.401], [4.356, 5.309, 8.242], [10.559, 0.976, 13.876], [9.2, 5.596, 5.303], [3.563, 2.103, 11.742], [3.08, 10.186, 9.883], [8.146, 6.096, 14.392], [9.918, 10.014, 9.296], [1.372, 5.433, 5.35], [4.016, 4.548, 5.231], [2.956, 5.472, 7.444], [5.168, 4.098, 7.518], [2.117, 0.875, 7.848], [5.084, 9.663, 14.858], [3.246, 7.139, 5.41], [9.157, 5.873, 8.476], [4.452, 0.809, 12.174], [4.89, 8.033, 23.51], [7.431, 4.762, 19.203], [1.393, 0.347, 23.465], [6.574, 10.492, 19.469], [8.465, 9.764, 19.954], [1.392, 4.227, 21.975], [4.893, 9.479, 21.988], [1.195, 1.696, 19.547], [6.644, 5.642, 21.493], [3.295, 5.29, 19.328], [4.475, 7.686, 16.591], [3.042, 7.716, 14.409], [4.891, 4.226, 21.977], [2.286, 4.476, 14.623], [6.138, 9.312, 12.312], [6.644, 0.392, 21.503], [1.391, 5.593, 23.45], [8.39, 0.346, 23.464], [8.394, 5.594, 23.45], [3.142, 5.641, 21.494], [9.95, 10.513, 17.849], [7.692, 1.65, 19.138], [2.955, 0.626, 19.232], [8.389, 2.789, 23.506], [0.752, 2.773, 16.058], [8.389, 8.034, 23.508], [2.56, 7.086, 18.666], [6.641, 6.889, 23.08], [6.181, 0.424, 13.771], [4.89, 2.787, 23.508], [1.392, 9.481, 21.99], [3.135, 9.219, 15.653], [9.742, 1.085, 19.472], [3.143, 3.112, 21.693], [10.142, 8.366, 21.698], [8.392, 9.48, 21.989], [10.141, 0.393, 21.508], [7.026, 6.742, 19.648], [6.641, 8.366, 21.697], [3.141, 0.393, 21.506], [10.141, 6.888, 23.08], [10.14, 1.645, 23.089], [3.141, 6.888, 23.08], [7.776, 3.215, 16.983], [6.822, 3.681, 15.21], [1.392, 2.789, 23.504], [8.933, 4.888, 17.71], [6.641, 1.642, 23.087], [5.623, 2.214, 14.485], [1.254, 3.275, 18.09], [1.538, 9.616, 19.844], [4.681, 9.648, 19.952], [1.604, 4.367, 19.845], [8.714, 6.869, 18.548], [7.743, 10.469, 15.017], [10.141, 3.114, 21.694], [4.896, 0.345, 23.462], [6.462, 8.588, 18.558], [4.893, 5.592, 23.45], [5.353, 3.659, 16.746], [2.922, 4.52, 17.518], [10.815, 5.299, 17.348], [4.251, 8.202, 18.476], [10.142, 5.641, 21.492], [6.64, 3.113, 21.694], [8.39, 4.228, 21.975], [3.142, 8.367, 21.698], [4.837, 4.003, 19.82], [6.178, 3.108, 18.505], [3.142, 1.644, 23.088], [5.101, 6.519, 19.31], [1.392, 8.033, 23.509], [6.944, 8.492, 16.227], [5.167, 1.365, 18.837], [2.213, 2.1, 12.745], [3.323, 9.839, 17.672], [7.922, 0.845, 12.512], [8.07, 5.713, 16.024], [3.398, 2.766, 15.665], [6.717, 5.327, 13.984], [10.839, 8.305, 18.419], [9.774, 3.015, 18.49], [3.723, 8.842, 11.76], [5.076, 7.442, 13.42], [9.204, 9.414, 13.207], [2.525, 0.404, 14.657], [9.327, 1.484, 16.082], [2.173, 6.207, 16.074], [10.769, 3.728, 13.892], [2.78, 1.93, 17.697], [1.33, 8.418, 16.374]]}, "notes_on_the_results": {"known_limit": "Where our DFT code holds a lanthanide's 4f shell in the core, it uses pslibrary's PAW files with an added f projector. That projector was set by agreement with VASP, so a repeat in VASP isn't wholly independent. "}, "run_times": ["melt and quench of 2 cells with the learned potential PET-MAD, 64 runs (163 atoms): 2,033 to 6,012 s each on 4 vCPUs (AMD EPYC, Intel Xeon).", "r²SCAN relaxation in our DFT code, 127 runs (163 atoms): 137 to 803 s each on 16 vCPUs (AMD EPYC, Intel Xeon).", "HSE06 single point in our DFT code, 4 runs (163 atoms): 498 to 912 s each on 16 vCPUs (AMD EPYC, Intel Xeon)."]}